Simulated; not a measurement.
{"formula": "ZnO", "space_group": "P6_3mc", "property": "surface energy and band edges", "of": {"face": "(2 1 -3 0)", "termination": "ZnO, with ZnO at 0.35 Å beneath it as cut"}, "method": {"name": "r²SCAN on a slab, with HSE06 for the band edges that are marked so", "program": "dft", "known_error": "In our tests on ten faces, ionisation energies were on average 0.4 eV off in HSE06 and 0.8 in r²SCAN, and up to 1.1 and 1.7 too low (MgO), and seven faces' affinities 0.3 and 0.4 eV off on average, and up to 0.9 and 1.2; the surface energy is untested."}, "notes": ["The cut breaks 13.5 Zn–O (1.97 Å) bonds per nm², for the two new faces together.", "The slab is bare and stoichiometric. A learned potential (PET-OMat) chose its cut and starting positions, from which r²SCAN relaxed it, with its middle held. A reconstruction may have been missed.", "The remaining notes are on the crystal's structure and ground state.", "The gap of an oxide of Zn, Cd, In or tetravalent Sn in r²SCAN is often half the real one."], "structure": {"cell": {"a": 3.236, "c": 5.21}, "sites": [["Zn", "2b", "1/3", "2/3", 0], ["O", "2b", "1/3", "2/3", 0.3798]], "relaxed_in": "r²SCAN", "starting_structure": "a measured one from the Crystallography Open Database", "slab": {"atoms": 60, "thickness_A": 15.9, "surface_cell": {"a": 5.21, "b": 8.56, "gamma": 90.0}}}, "values": {"surface_energy_J_per_m2": 1.18, "ionisation_energy_eV": 6.21, "electron_affinity_eV": 4.98, "ionisation_energy_hse06_eV": 7.05, "electron_affinity_hse06_eV": 4.51, "gap_at_face_eV": 1.24, "tensile_surface_stress_averaged_over_directions_N_per_m": -0.9, "outer_atoms_move_out_from_slab_middle_A": {"Zn": -0.27, "O": 0.01}}, "measured": ["The measured ionisation energy is 7.82 eV, on the (11-20) face (quoted by Mora-Fonz et al., The Journal of Physical Chemistry C, 2015).", "The measured electron affinity is 4.6 eV, on the (10-10) face (quoted by Mora-Fonz et al., The Journal of Physical Chemistry C, 2015).", "The measured electron affinity is 4.38 eV, on the (11-20) face (quoted by Mora-Fonz et al., The Journal of Physical Chemistry C, 2015).", "A measured value depends on the face, and on how clean and flat the surface was.", "Measured on ZnO (P63mc): electron affinity 4.2 eV (approximate value).", "Measured on ZnO (P63mc): electron affinity 4.2 eV.", "Measured on ZnO (P63mc): electron affinity 4.2 eV (approximate).", "Measured on ZnO (P63mc): ionisation energy 7.82 eV (photothreshold).", "Measured on ZnO (P63mc): ionisation energy 7.92 eV.", "Measured on ZnO (P63mc): ionisation energy 7.47 eV."], "ground_state": {"method": "r²SCAN", "program": "dft", "energy_above_hull_meV_per_atom": 0, "magnetic_order": "none"}, "run_times": {"this_property": ["The learned potential PET-OMat, screening and relaxations of candidate slabs, 3 runs (at most 128 atoms): from 26 s (1 face) to 3.5 min (12 faces) on 16 vCPUs (AMD EPYC), summing to 4.7 min.", "r²SCAN relaxation in a fixed cell, 6 runs (cell with vacuum, 4 steps): from 20 s (28 atoms, 12 k-points) to 2.7 min (60 atoms, 8 k-points) on 16 vCPUs, summing to 6.0 min.", "r²SCAN single point, 10 runs: from 2 s (4 atoms, 240 k-points) to 1.7 min (44 atoms, 16 k-points, cell with vacuum) on 4 vCPUs (AMD EPYC), summing to 5.6 min.", "r²SCAN single point, 2 runs (12 k-points, cell with vacuum): 28 s (40 atoms) and 64 s (60 atoms) on 16 vCPUs.", "r²SCAN single point with band energies, 3 runs (cell with vacuum): from 38 s (32 atoms, 28 k-points, bands at 37 k-points) to 2.5 min (60 atoms, 12 k-points, bands at 22 k-points) on 16 vCPUs (AMD EPYC), summing to 4.2 min.", "r²SCAN single point with band energies, 2 runs (4 atoms, bands at 1 k-point): 3 s (405 k-points) and 3 s (196 k-points) on 4 vCPUs (AMD EPYC).", "HSE06 single point, 4 runs: from 7 s (4 atoms, 405 k-points) to 3.9 min (40 atoms, 6 k-points, cell with vacuum) on 16 vCPUs, summing to 6.1 min.", "Together these used 6.4 vCPU-hours.", "These runs were for 3 cuts of its faces together."]}}